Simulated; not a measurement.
{"formula": "ScRu4Ga3", "space_group": "Pmmm", "property": "optical response and colour of a metal", "method": {"name": "r²SCAN", "program": "dft", "known_error": "In our tests on 21 metals, its reflectance near 633 nm missed the measured one by 4 percentage points in the median, but by 19 to 28 in copper, TiN and AuAl₂, and in an earlier test by 38 in VN."}, "notes": ["The spectrum is that of independent particles, without local fields or spin–orbit coupling. The free electrons' damping isn't calculated, but taken as 0.1 eV. The transitions between bands are smeared by 0.1 eV, and their lifetimes, which would smooth peaks and dips, are left out.", "A reflectance is a flat surface's at normal incidence, and the colour is that of its mirror reflection in daylight. They and ε are means over polarisations. The film is free-standing and has that mean ε, and the sunlight is AM1.5G. The sphere is far smaller than the wavelength, and a value for a range is a mean over photon energy. The dip is the lowest clear local minimum from 390 to 750 nm, and its place is only rough.", "These are the figures of the magnetic order that is given, and can change much with that order. The plasma energy and colour can be far off if the moments are false.", "The lowest plasmon is taken as the first energy at which ε₁ rises through zero with an ε₂ under 2, or under 5 if that zero is sharp. The strongest peak of energy loss can lie far higher. Over 8 eV ε₁ often grazes zero, so the plasmon can be many eV wide, and another zero could have counted. Its energy hasn't been tested against measurement.", "The remaining notes are on the crystal's structure and ground state.", "r²SCAN can give a metal moments that are too large, or that the real one lacks, and can choose the wrong order."], "caution": "The crystal's structure or ground state is in some doubt; see the notes after the results.", "values": {"unscreened_plasma_energy_of_free_electrons_eV": 4.8, "least_unscreened_plasma_energy_over_polarisations_eV": 3.4, "polarisation_of_plasmon_and_onset": "along a", "lowest_plasmon_eV": 19.04, "interband_onset_eV": null, "reflectance_percent": {"450 nm": 43, "550 nm": 37, "633 nm": 37, "650 nm": 39}, "permittivity_at_633_nm": {"ε1": 1.3, "ε2": 8.7}, "dip_in_reflectance": {"wavelength_nm": 590, "reflectance_percent": 35}, "interband_ε2": {"0.5 eV": 88, "0.75 eV": 54, "1 eV": 28, "1.25 eV": 18, "1.5 eV": 11, "2 eV": 8.5, "3 eV": 15, "5 eV": 9.9}, "colour_CIELAB": {"L*": 68, "a*": 0, "b*": -6, "C*": 6}, "sunlight_absorbed_by_an_opaque_piece_percent": 41, "daylight_through_a_10_nm_film_percent": 39, "width_of_hyperbolic_range_eV": 0.0, "absorption_of_a_small_sphere_in_water_um2_per_um3": {"400 to 700 nm": 15, "700 to 1350 nm": 7.9}, "mean_interband_ε2_from_800_to_2500_nm": 36}, "structure": {"cell": {"a": 3.098, "b": 4.26, "c": 8.578}, "sites": [["Sc", "1a", 0, 0, 0], ["Ru", "1f", 0.5, 0.5, 0], ["Ru", "1h", 0.5, 0.5, 0.5], ["Ru", "2s", 0.5, 0, 0.2654], ["Ga", "1c", 0, 0, 0.5], ["Ga", "2r", 0, 0.5, 0.2462]], "relaxed_in": "r²SCAN", "starting_structure": "a calculated one from the Alexandria database"}, "ground_state": {"method": "r²SCAN", "program": "dft", "energy_above_hull_meV_per_atom": 25, "magnetic_order": "ferromagnetic", "kind_of_order_is_decided_in_this_method": false}, "notes_on_the_results": {"notes": ["The free electrons' plasma energy is 4.80 eV (6.1 along a, 4.4 along b and 3.4 along c). The plasmon is given for light polarised along a, where the crystal conducts best. That polarisation's ε₁ first rises through zero at 1.86 eV, but with an ε₂ of 7.2 that is too damped to count as a plasmon. The lowest zero that is sharp, or has little loss, is the plasmon at 19.04 eV.", "Up to 8 eV, the mean ε₂ of the transitions between bands has a local peak of 15 at 3.2 eV. For light polarised along a, the ε₂ of the transitions between bands is already over 1 at 0.3 eV, the lowest energy that is looked at, so no onset is given. A clear window, in which it stays under 1 just above the plasmon, is looked for only where the plasmon lies under 5 eV.", "At 633 nm, depending on the polarisation, it reflects 32% along a, 40% along b and 39% along c, a contrast of 7 points by the unrounded values.", "Between 0.5 and 5 eV, a small sphere of it in water absorbs with its most prominent peak at 1.80 eV, where its cross-section for each volume is 21 μm² per μm³ and ε is −0.86 + 7.2i for the polarisation that absorbs most. By 5 eV that cross-section has risen further, to 51. The sphere's plasmon needs ε₁ near −3.5 and a small ε₂.", "From 5.27 eV to 6.25 eV, ε₁ is negative for one polarisation and positive for another, and that is the widest of several such stretches. But to count as hyperbolic it has to be larger in size than ε₂ in both, and no such range is 0.05 eV wide. Within that stretch it comes nearest at 5.44 eV, where ε is 1.4 + 7.1i along a, −1.5 + 7.7i along b and −1.1 + 9.2i along c.", "The remaining notes are on the crystal's structure and ground state.", "The magnetic order is undecided, since the lowest states are too close to rank with confidence.", "The ground state leaves out spin–orbit coupling, which is strong on Ru, and can change or remove the moments, and with them the order and any gap."]}, "run_times": {"this_property": ["r²SCAN single point with independent-particle optics (8 atoms, 704 k-points, 61 empty bands, k·p interpolation between the k-points, spin-polarised): 34 min on 16 vCPUs (AMD EPYC)."]}}